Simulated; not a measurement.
{"formula": "Sr2Ir2GaGe", "space_group": "P4mm", "property": "surface energy and work function", "of": {"face": "(0 0 1)", "terminations": ["Sr, with Ga at 1.07 Å beneath it as cut", "Sr, with Ge at 1.09 Å beneath it as cut"]}, "method": {"name": "r²SCAN on a slab", "program": "dft", "known_error": "In our r²SCAN tests, work functions were 0.2 eV too low on average and up to 0.7 (37 faces of 16 crystals), and five elements' mean surface energies within 21% of measurement; compounds' are untested."}, "notes": ["The surface stress is rough: in our test on one face of a metal, it went from 0.8 to 1.9 N/m with the mesh and the thickness.", "The slab's two sides differ, so its energy and stress are their means, and any pair of numbers is in the order of the terminations.", "The slab is bare and stoichiometric. A learned potential (PET-OMat) chose its cut and starting positions, from which r²SCAN relaxed it, with its middle held. A reconstruction may have been missed, and no other thickness was tried.", "The values leave out spin–orbit coupling."], "caution": "Some of these results are doubtful; see the notes after them.", "structure": {"cell": {"a": 4.299, "c": 7.57}, "sites": [["Sr", "1a", 0, 0, 0], ["Sr", "1b", 0.5, 0.5, 0.3719], ["Ir", "2c", 0.5, 0, 0.6897], ["Ga", "1a", 0, 0, 0.5126], ["Ge", "1b", 0.5, 0.5, 0.8556]], "relaxed_in": "r²SCAN", "starting_structure": "a calculated one from the Open Quantum Materials Database", "slab": {"atoms": 12, "thickness_A": 15.1, "surface_cell": {"a": 4.3, "b": 4.3, "gamma": 90.0}}}, "values": {"mean_surface_energy_J_per_m2": 0.32, "work_function_eV": [1.97, 2.3], "mean_tensile_surface_stress_averaged_over_directions_N_per_m": 0.7, "outer_atoms_move_out_from_slab_middle_A": [{"Sr": 0.01}, {"Sr": 0.01}]}, "ground_state": {"method": "r²SCAN", "program": "dft", "energy_above_hull_meV_per_atom": 16, "magnetic_order": "none"}, "notes_on_the_results": {"notes": ["Those differ slightly, which adds to the error of any difference between the runs, and can by itself fail a check.", "The atoms of so soft a crystal can stay where the learned potential left them, with forces under the limit, so the outer atoms' moves are unsure.", "The cut breaks 21.6 Sr–Sr (4.14 Å) bonds per nm², besides 5.4 Sr–Ga (3.88 Å) and 5.4 Sr–Ge (3.91 Å) contacts, for the two new faces together."]}, "run_times": {"this_property": ["The learned potential PET-OMat, first guess at the structure, which DFT may not use (6 atoms): 9 s on 4 vCPUs (AMD EPYC).", "The learned potential PET-OMat, screening and relaxations of candidate slabs (at most 112 atoms, 12 faces): 2.6 min on 16 vCPUs (AMD EPYC).", "r²SCAN relaxation in a fixed cell (12 atoms, 81 k-points, cell with vacuum, 3 steps): 43 s on 16 vCPUs (AMD EPYC).", "r²SCAN single point (12 atoms, 169 k-points, cell with vacuum): 57 s on 4 vCPUs (AMD EPYC).", "r²SCAN single point (6 atoms, 1,521 k-points): 24 s on 4 vCPUs (AMD EPYC).", "Together these used 59 vCPU-minutes."]}}